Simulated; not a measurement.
{"formula": "La3Ag2Sn4", "space_group": "C2/m", "property": "optical response and colour of a metal", "method": {"name": "r²SCAN", "program": "dft", "known_error": "In our tests on 21 metals, its reflectance near 633 nm missed the measured one by 4 percentage points in the median, but by 19 to 28 in copper, TiN and AuAl₂, and in an earlier test by 38 in VN."}, "notes": ["The spectrum is that of independent particles, without local fields or spin–orbit coupling. The free electrons' damping isn't calculated, but taken as 0.1 eV. The transitions between bands are smeared by 0.1 eV, and their lifetimes, which would smooth peaks and dips, are left out.", "A reflectance is a flat surface's at normal incidence, and the colour is that of its mirror reflection in daylight. They and ε are means over polarisations. The film is free-standing and has that mean ε, and the sunlight is AM1.5G. The sphere is far smaller than the wavelength, and a value for a range is a mean over photon energy. The dip is the lowest clear local minimum from 390 to 750 nm, and its place is only rough.", "r²SCAN puts the filled d bands of Ag too high, so any transitions from them begin too low, in a true metal by some tenths of an eV. r²SCAN misplaces the f levels of La, so the transitions from or to them are unreliable.", "The lowest plasmon is taken as the first energy at which ε₁ rises through zero with an ε₂ under 2, or under 5 if that zero is sharp. The strongest peak of energy loss can lie far higher. Over 8 eV ε₁ often grazes zero, so the plasmon can be many eV wide, and another zero could have counted. Its energy hasn't been tested against measurement."], "structure": {"cell": {"a": 11.904, "b": 4.793, "c": 9.201, "beta": 105.66}, "sites": [["La", "2a", 0, 0, 0], ["La", "4i", 0.339, 0, 0.33], ["Ag", "4i", 0.3837, 0, 0.7116], ["Sn", "4i", 0.0662, 0, 0.3913], ["Sn", "4i", 0.2946, 0, 0.9515]], "relaxed_in": "r²SCAN", "starting_structure": "a guess, made by putting other elements into a structure that a learned potential had relaxed, and scaling its cell"}, "values": {"unscreened_plasma_energy_of_free_electrons_eV": 2.62, "least_unscreened_plasma_energy_over_polarisations_eV": 1.89, "polarisation_of_plasmon_and_onset": "in the direction in which the crystal conducts best", "lowest_plasmon_eV": 12.0, "interband_onset_eV": null, "reflectance_percent": {"450 nm": 44, "550 nm": 48, "633 nm": 52, "650 nm": 52}, "permittivity_at_633_nm": {"ε1": 1.8, "ε2": 19}, "dip_in_reflectance": {"wavelength_nm": 450, "reflectance_percent": 44}, "interband_ε2": {"0.5 eV": 27, "0.75 eV": 21, "1 eV": 27, "1.25 eV": 22, "1.5 eV": 23, "2 eV": 19, "3 eV": 14, "5 eV": 8.2}, "colour_CIELAB": {"L*": 75, "a*": 1, "b*": 4, "C*": 4}, "sunlight_absorbed_by_an_opaque_piece_percent": 49, "daylight_through_a_10_nm_film_percent": 27, "width_of_hyperbolic_range_eV": 0.0, "absorption_of_a_small_sphere_in_water_um2_per_um3": {"400 to 700 nm": 15, "700 to 1350 nm": 4.9}, "mean_interband_ε2_from_800_to_2500_nm": 23}, "ground_state": {"method": "r²SCAN", "program": "dft", "energy_above_hull_meV_per_atom": 22, "magnetic_order": "none"}, "notes_on_the_results": {"notes": ["The free electrons' plasma energy is 2.62 eV (3.2 along b, 2.7 at 28° from a and 1.9 at 44° from c). The plasmon is given for light polarised in the direction in which the crystal conducts best. That polarisation's ε₁ first rises through zero at 0.64 eV, but with an ε₂ of 30 that is too damped to count as a plasmon. The lowest zero that is sharp, or has little loss, is the plasmon at 12.00 eV.", "Up to 8 eV, the mean ε₂ of the transitions between bands has a local peak of 27 at 1.0 eV. For light polarised in the direction in which the crystal conducts best, the ε₂ of the transitions between bands is already over 1 at 0.3 eV, the lowest energy that is looked at, so no onset is given. A clear window, in which it stays under 1 just above the plasmon, is looked for only where the plasmon lies under 5 eV.", "At 633 nm, depending on the polarisation, the reflectance runs from 50 to 55%, a contrast of 5 points.", "The absorption of a small sphere of it in water has no strong, clear peak between 0.5 and 5 eV, but rises to 63 μm² per μm³ by 5 eV. The sphere's plasmon needs ε₁ near −3.5 and a small ε₂.", "From 3.16 eV to 4.03 eV, ε₁ is negative for one polarisation and positive for another, and that is the widest of several such stretches. But to count as hyperbolic it has to be larger in size than ε₂ in both, and no such range is 0.05 eV wide. Within that stretch it comes nearest at 3.79 eV, where ε is −1.7 + 13i at 30° from c and 1.4 + 11i at 46° from a."]}, "run_times": {"this_property": ["r²SCAN single point with independent-particle optics (9 atoms, 240 k-points, 170 bands, k·p interpolation between the k-points): 5.4 min on 4 vCPUs (Intel Xeon)."]}}